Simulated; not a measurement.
{"formula": "ScTiBe2Si2", "space_group": "P-3m1", "property": "plasma frequency and Fermi velocity", "method": {"name": "r²SCAN", "program": "The DFT code and BoltzTraP2 26.3.1", "known_error": "In our tests on 28 metals, its plasma frequencies missed the measured ones by 13% in the median and were mostly too high, most of all in the magnets Fe and FeSn, at 1.7 and 2.6 times the measured."}, "notes": ["BoltzTraP2 interpolated the bands from 296 irreducible k-points. The sums over the Fermi surface are at 300 K, without spin–orbit coupling. The plasma frequency is Drude's, unscreened. All electrons are taken to have one mean free path λ, which isn't calculated. Correlations that make electrons heavier are left out."], "values": {"plasma_frequency_eV": 4.19, "rms_fermi_velocity_1e5_m_per_s": 4.96, "resistivity_times_mean_free_path_1e-16_ohm_m2": 14.4, "lowest_plasma_frequency_eV": 3.88, "highest_plasma_frequency_eV": 4.34, "resistivity_times_mean_free_path_along_best_axis_1e-16_ohm_m2": 13.2, "resistivity_times_mean_free_path_along_worst_axis_1e-16_ohm_m2": 17.4}, "structure": {"cell": {"a": 3.702, "c": 6.961}, "sites": [["Sc", "1a", 0, 0, 0], ["Ti", "1b", 0, 0, 0.5], ["Be", "2d", "1/3", "2/3", 0.2739], ["Si", "2d", "1/3", "2/3", 0.7381]], "relaxed_in": "r²SCAN", "starting_structure": "a calculated one from the Open Quantum Materials Database"}, "ground_state": {"method": "r²SCAN", "program": "dft", "energy_above_hull_meV_per_atom": 29, "magnetic_order": "none"}, "notes_on_the_results": {"notes": ["The plasma frequency is 4.34 eV in the ab plane and 3.88 along c, with a root mean square of 4.19. On their own k-mesh, these sums have 0.38 states per eV and atom at the Fermi level.", "The resistivity times λ is 13.2 × 10⁻¹⁶ Ω m² in the ab plane and 17.4 along c, with a harmonic mean of 14.4."]}, "run_times": {"this_property": ["r²SCAN single point with band energies, 3 runs (6 atoms, 648 k-points): from 10 s (bands at 119 k-points) to 12 s (bands at 320 k-points) on 4 vCPUs (Intel Xeon), summing to 34 s.", "BoltzTraP2, band interpolation and Boltzmann transport, 2 runs (6 atoms): 5 s (5 bands, 296 irreducible k-points) and 6 s (4 bands, 119 irreducible k-points) on 4 vCPUs (Intel Xeon).", "Together these used 3.0 vCPU-minutes."]}}